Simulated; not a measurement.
{"formula": "Na2BaU2S7", "space_group": "I4/mmm", "property": "band gap", "method": {"name": "HSE06, without phonons or spin–orbit coupling", "program": "dft", "known_error": "We have no test on such magnets, and in our tests on four magnetic dioxides of actinides HSE06 missed the measured gap by 0.3 eV on average."}, "notes": ["Whether the gap is direct is judged in the zone of the magnetic cell, which is twice as large as the crystal's primitive cell and folds its bands.", "Spin–orbit coupling, which is left out, splits a partly filled f shell, and may change this gap markedly.", "The remaining notes are on the crystal's structure and ground state.", "A partly filled 5f shell has several states in r²SCAN, and a calculation can end in one that is up to 0.1 eV per atom above the lowest, with another gap and another ranking of the magnetic orders.", "The ground state's moments on uranium are the spins alone, without the orbital moments that spin–orbit coupling brings. The real moments on uranium, and their order, may be quite different, or they may vanish.", "r²SCAN puts the filled 5f levels of uranium too high and the empty ones too low, so the real gap may be much wider than r²SCAN's.", "r²SCAN+rVV10 can choose the wrong magnetic order, or give one to a crystal that really has none."], "structure": {"cell": {"a": 5.265, "c": 22.601}, "sites": [["Na", "4d", 0, 0.5, 0.25], ["Ba", "2a", 0, 0, 0], ["U", "4e", 0, 0, 0.3859], ["S", "2b", 0, 0, 0.5], ["S", "4e", 0, 0, 0.2764], ["S", "8g", 0, 0.5, 0.104]], "relaxed_in": "r²SCAN+rVV10", "starting_structure": "a calculated one from the Alexandria database"}, "values": {"band_gap_eV": 1.97, "gap_type": "direct", "least_direct_gap_eV": 1.97, "band_gap_with_spin_orbit_eV": null}, "ground_state": {"method": "r²SCAN+rVV10", "program": "dft", "energy_above_hull_meV_per_atom": 70, "band_gap_eV": 1.25, "band_gap_with_spin_orbit_eV": 0.91, "magnetic_order": "antiferromagnetic"}, "notes_on_the_results": {"notes": ["HSE06 with spin–orbit coupling isn't set up here for magnets. The change that the coupling makes in r²SCAN+rVV10 would leave a gap of 1.63 eV, but what it does to this partly filled shell there needn't hold in HSE06."]}, "run_times": {"this_property": ["HSE06 single point with band energies (24 atoms, 15 k-points, bands at 9 k-points, spin-polarised): 24 min on 16 vCPUs (Intel Xeon).", "HSE06 single point with band energies (24 atoms, 15 k-points, bands at 9 k-points, spin-polarised): 14 min on 32 vCPUs (Intel Xeon).", "PBEsol+U single point, 2 runs (24 atoms, 6 k-points, spin-polarised): 38 to 55 s each on 4 vCPUs (Intel Xeon).", "PBEsol+U search for the lowest filling of the orbitals (24 atoms, 6 k-points, spin-polarised, light settings): 34 s on 4 vCPUs (Intel Xeon).", "Together these used 14 vCPU-hours."]}}